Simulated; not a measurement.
{"formula": "FeNb3S6", "space_group": "P6_322", "property": "plasma frequency and Fermi velocity", "method": {"name": "r²SCAN", "program": "The DFT code and BoltzTraP2 26.3.1", "known_error": "In our tests on 28 metals, its plasma frequencies missed the measured ones by 13% in the median and were mostly too high, most of all in the magnets Fe and FeSn, at 1.7 and 2.6 times the measured."}, "notes": ["BoltzTraP2 interpolated the bands from 1675 irreducible k-points. The sums over the Fermi surface are at 300 K, without spin–orbit coupling, averaged over magnetic domains. The plasma frequency is Drude's, unscreened. All electrons are taken to have one mean free path λ, which isn't calculated. Correlations that make electrons heavier are left out.", "These are the figures of the magnetic order that is given, and can change much with that order.", "The remaining notes are on the crystal's structure and ground state.", "Without a U, r²SCAN can turn an insulating sulfide or selenide with moments into a metal, as r²SCAN did GaV₄S₈ in our tests, though most such metals had no gap in HSE06 either.", "r²SCAN can give a metal moments that are too large, or that the real one lacks, and can choose the wrong order."], "values": {"plasma_frequency_eV": 1.47, "rms_fermi_velocity_1e5_m_per_s": 1.71, "resistivity_times_mean_free_path_1e-16_ohm_m2": 42.9, "lowest_plasma_frequency_eV": 0.81, "highest_plasma_frequency_eV": 1.71, "resistivity_times_mean_free_path_along_best_axis_1e-16_ohm_m2": 31.8, "resistivity_times_mean_free_path_along_worst_axis_1e-16_ohm_m2": 144}, "structure": {"cell": {"a": 5.804, "c": 12.241}, "sites": [["Fe", "2c", "1/3", "2/3", 0.25], ["Nb", "2a", 0, 0, 0], ["Nb", "4f", "1/3", "2/3", 0.5021], ["S", "12i", -0.0009, 0.3322, 0.6275]], "relaxed_in": "r²SCAN", "starting_structure": "a measured one from the Crystallography Open Database"}, "ground_state": {"method": "r²SCAN", "program": "dft", "energy_above_hull_meV_per_atom": 0, "magnetic_order": "antiferromagnetic"}, "notes_on_the_results": {"notes": ["The plasma frequency is 1.71 eV in the ab plane and 0.81 along c, with a root mean square of 1.47. On their own k-mesh, these sums have 0.50 states per eV and atom at the Fermi level.", "The resistivity times λ is 31.8 × 10⁻¹⁶ Ω m² in the ab plane and 144 along c, with a harmonic mean of 42.9."]}, "run_times": {"this_property": ["r²SCAN single point with band energies, 17 runs (40 atoms, 120 k-points, spin-polarised): from 11 min (bands at 40 k-points) to 22 min (bands at 160 k-points) on 16 vCPUs (AMD EPYC), summing to 5.1 h.", "BoltzTraP2, band interpolation and Boltzmann transport, 4 runs (40 atoms): from 3 s (22 bands, 40 irreducible k-points) to 14 s (24 bands, 1,675 irreducible k-points) on 4 vCPUs, summing to 26 s.", "Together these used 81 vCPU-hours."]}}